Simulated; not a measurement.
{"formula": "Sc4PdAl", "space_group": "F-43m", "property": "Bader charges", "method": {"name": "r²SCAN, with Bader's analysis of the density", "program": "our DFT code", "known_error": "In our tests on over 100 crystals, our DFT code's and VASP's mean charges of an element differed by 0.01 e in the median, and by about 0.3 e at most, in perchlorates, where our DFT code's match a calculation with all the electrons."}, "notes": ["Sites are numbered by element in the order of the structure's list, and are given only where an element's atoms differ by 0.05 e or more.", "A Bader charge is not an oxidation state: in a salt it's usually smaller, and in an alloy it also counts how the atoms share the space.", "Our own script averages the atoms' charges, and gives any maximum of the density on a bond between two like atoms of a non-metal or metalloid to those atoms.", "Electrons between the atoms, as in an electride, count as an atom's unless the density has a maximum there."], "caution": "The crystal's structure or ground state is in some doubt; see the notes after the results.", "values": {"mean_charges_e": {"Sc": 1.19, "Pd": -2.69, "Al": -1.81}, "charges_of_unlike_sites_e": {"Sc1": 1.38, "Sc2": 0.97, "Sc3": 1.27}, "mean_basin_volumes_Å3": {"Sc": 15.1, "Pd": 33.7, "Al": 31.1}, "electrons_outside_the_atoms_per_formula_unit": 0.24}, "structure": {"cell": {"a": 12.678}, "sites": [["Sc", "16e", 0.1084, 0.1084, 0.1084], ["Sc", "24f", 0.3154, 0, 0], ["Sc", "24g", 0.5582, 0.25, 0.25], ["Pd", "16e", 0.8966, 0.8966, 0.8966], ["Al", "16e", 0.3315, 0.3315, 0.3315]], "relaxed_in": "r²SCAN", "starting_structure": "a calculated one from the Alexandria database"}, "ground_state": {"method": "r²SCAN", "program": "our DFT code", "energy_above_hull_meV_per_atom": 8, "magnetic_order": "ferromagnetic"}, "notes_on_the_results": {"notes": ["The density has maxima away from the nuclei, whose 0.24 electrons per formula unit belong to no atom.", "The remaining notes are on the crystal's structure and ground state.", "DFT often gives a metal weak moments that the real one lacks, so this one's may not be real."]}, "run_times": {"this_property": ["Our DFT code, r²SCAN single point with Bader charges (24 atoms, 6×6×6 k-mesh, spin-polarised): 90 s on 16 vCPUs (Intel Xeon)."]}}